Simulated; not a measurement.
{"formula": "Sr2MgCu2", "space_group": "Immm", "property": "optical response and colour of a metal", "method": {"name": "r²SCAN", "program": "dft", "known_error": "In our tests on 21 metals, its reflectance near 633 nm missed the measured one by 4 percentage points in the median, but by 19 to 28 in copper, TiN and AuAl₂, and in an earlier test by 38 in VN."}, "notes": ["The spectrum is that of independent particles, without local fields or spin–orbit coupling. The free electrons' damping isn't calculated, but taken as 0.1 eV. The transitions between bands are smeared by 0.1 eV, and their lifetimes, which would smooth peaks and dips, are left out.", "A reflectance is a flat surface's at normal incidence, and the colour is that of its mirror reflection in daylight. They and ε are means over polarisations. The film is free-standing and has that mean ε, and the sunlight is AM1.5G. The sphere is far smaller than the wavelength, and a value for a range is a mean over photon energy.", "r²SCAN puts the filled d bands of Cu too high, so any transitions from them begin too low, in a true metal by some tenths of an eV. These are the figures of the magnetic order that is given, and can change much with that order. The plasma energy and colour can be far off if the moments are false.", "The lowest plasmon is taken as the first energy at which ε₁ rises through zero with an ε₂ under 2, or under 5 if that zero is sharp. The strongest peak of energy loss can lie far higher. Over 8 eV ε₁ often grazes zero, so the plasmon can be many eV wide, and another zero could have counted. Its energy hasn't been tested against measurement."], "caution": "The crystal's structure or ground state is in some doubt; see the notes after the results.", "values": {"unscreened_plasma_energy_of_free_electrons_eV": 4.34, "least_unscreened_plasma_energy_over_polarisations_eV": 3.33, "polarisation_of_plasmon_and_onset": "along b", "lowest_plasmon_eV": 8.56, "interband_onset_eV": null, "reflectance_percent": {"450 nm": 58, "550 nm": 69, "633 nm": 69, "650 nm": 70}, "permittivity_at_633_nm": {"ε1": -10, "ε2": 8.9}, "interband_ε2": {"0.5 eV": 56, "0.75 eV": 48, "1 eV": 35, "1.25 eV": 25, "1.5 eV": 15, "2 eV": 8.3, "3 eV": 4.1, "5 eV": 2.5}, "plasmonic_quality_−ε1/ε2_at_633_nm": 1.2, "colour_CIELAB": {"L*": 86, "a*": -2, "b*": 8, "C*": 8}, "sunlight_absorbed_by_an_opaque_piece_percent": 30, "daylight_through_a_10_nm_film_percent": 45, "width_of_hyperbolic_range_eV": 0.0, "absorption_of_a_small_sphere_in_water_um2_per_um3": {"400 to 700 nm": 36, "700 to 1350 nm": 5.0}, "mean_interband_ε2_from_800_to_2500_nm": 35}, "structure": {"cell": {"a": 4.429, "b": 6.276, "c": 9.54}, "sites": [["Sr", "4i", 0, 0, 0.2965], ["Mg", "2b", 0, 0.5, 0.5], ["Cu", "4g", 0, 0.2981, 0]], "relaxed_in": "r²SCAN", "starting_structure": "a calculated one from the Alexandria database"}, "ground_state": {"method": "r²SCAN", "program": "dft", "energy_above_hull_meV_per_atom": 69, "magnetic_order": "ferromagnetic", "kind_of_order_is_decided_in_this_method": false}, "notes_on_the_results": {"notes": ["The free electrons' plasma energy is 4.34 eV (4.7 along a, 4.9 along b and 3.3 along c). The plasmon is given for light polarised along b, where the crystal conducts best. With the transitions between bands, the lowest plasmon lies at 8.56 eV, where that polarisation's ε₁ rises through zero and ε₂, with the free electrons' part, is 0.95. By axis, the lowest plasmons are: 7.91 eV along a, none under 8 eV along b and none under 8 eV (a zero at 3.30 eV is too damped) along c.", "For light polarised along b, the ε₂ of the transitions between bands is already over 1 at 0.3 eV, the lowest energy that is looked at, so no onset is given. A clear window, in which it stays under 1 just above the plasmon, is looked for only where the plasmon lies under 5 eV.", "At 633 nm, by axis, ε is −12 + 7.2i along a, −15 + 8.8i along b and −4.1 + 11i along c. Depending on the polarisation, it reflects 76% along a, 79% along b and 53% along c, a contrast of 26 points.", "The absorption of a small sphere of it in water has no strong, clear peak between 0.5 and 5 eV, but rises to 126 μm² per μm³ by 5 eV. The sphere's plasmon needs ε₁ near −3.5 and a small ε₂.", "From 3.31 eV to 3.79 eV, ε₁ is negative for one polarisation and positive for another, and that is the widest of several such stretches. But to count as hyperbolic it has to be larger in size than ε₂ in both, and no such range is 0.05 eV wide. Within that stretch it comes nearest at 3.48 eV, where ε is −2.6 + 3.6i along a, −4.0 + 3.3i along b and 0.95 + 5.5i along c.", "The remaining notes are on the crystal's structure and ground state.", "The magnetic order is undecided, since no order with opposed spins was tried. DFT often gives a metal weak moments that the real one lacks, so this one's may not be real."]}, "run_times": {"this_property": ["r²SCAN single point with independent-particle optics (5 atoms, 768 k-points, 384-point k-mesh for the optics, 82 bands, k·p interpolation between the k-points, spin-polarised): 2.3 min on 4 vCPUs (AMD EPYC)."]}}